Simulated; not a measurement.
{"what": "The passage of one Fe atom through monolayer h-BN with a 21.8° tilt boundary of pentagons and heptagons, with N–N bonds.", "series": ["Metals through monolayer h-BN with a 21.8° tilt boundary of pentagons and heptagons, with N–N bonds (the metal changes)", "Fe through openings in monolayer h-BN (the opening changes)"], "method": "Plane-wave PAW DFT in our DFT code, with a smooth cutoff about 510 eV, Gaussian smearing of 0.01 eV, a dipole correction and a search for lower electronic states at each minimum and top. Structures, and every value that names no other method, are from r²SCAN+rVV10 on Γ alone, at its own lattice constant. The values of HSE06+rVV10, rev-vdW-DF2, RPBE are single points at those structures, and not their own minima or saddles. HSE06's rVV10 has our DFT code's own fitted damping. RPBE has no dispersion. The periodic cell is neutral, with one guest, and the sheet free-standing, with no substrate, metal film or field. Energies are static, with no zero-point or thermal terms, and with collinear spin and no spin–orbit coupling.", "search": "The learned potential PET-MAD-S 1.6 proposed the structures: it dropped the atom on up to ten spots of each face (or of one, where they're alike) and put it at 16 random places in the sheet, all within 2.3 Å of the defect's middle, and relaxed 11 ways through, of which 2 had their minima relaxed in DFT. The minima and tops given here were then relaxed in r²SCAN+rVV10, with every atom free and the cell fixed, the tops by a climbing elastic band. The atom was also dropped into the widest channel in r²SCAN+rVV10 itself. The path is the lowest over all those hops, which may be joined through copies by symmetry. Hops that looked far lower than the highest weren't climbed. No path was tried on which the atom stays behind in place of one of the sheet's, so a lower route may exist.", "lab_check": "The barriers are unchecked, as we found no measured one for a metal's passage through a known opening. Against related measurements, mostly on supported sheets or bulk crystals, r²SCAN+rVV10 missed two of our marks. Taking a top under the free atom's energy plus 0.3 eV as passable, it gave 4 of 5 reported outcomes (3 of them inferred with DFT's help), but not the only one that was blocked, Au at bilayer silica. For K on graphene it gave a binding 46% (0.46 eV) stronger, and a height just over 7% lower, than those on graphite, against marks of 25% and 7%. It met our marks on 6 bond lengths in graphene's holes (1.2% off on average; 4 are EXAFS fits of N-doped carbon powders) and on adatoms' sites and magnetism (5 of 6 right, but not Co's site).", "known_errors": "The search can miss a lower path or minimum. A second one, with other random starts and twice the effort, moved 5 of 58 random cases' barriers by over 0.1 eV: one down by 0.4 eV (53%), and four up by 8 to 14%. Another learned potential led DFT to a barrier over 0.1 eV lower in 2 of 27 (by 4 to 5%), and to such a deeper minimum in 1 of 28 (by 7% of its binding). Cells about twice as large moved 10 barriers by 0.05 eV on average (1.5% of their mean, but 45% of the smallest), and their binding energies by up to 7%, though the cases that depend most on the k-mesh weren't among them. In 4 cases VASP, on the same structures, differed by up to 0.02 eV in the barrier (at most 8%) and up to 0.13 eV in the binding energy (29% of that one).", "definitions": "A minimum counts if the guest has pulled none of the sheet's atoms from its place and lies within 3.1 Å of the defect's axis, or else only where no other was found. A landing is the lowest such one that an atom dropped from that side relaxed into, which can lie within the sheet, or at which the proposed paths stopped at over 0.5 Å from the middle on that side, if the way from there has the same top. A barrier is the path's top over that landing, so it leaves out the energy to get away again afterwards. The binding energy is the free atom's and the empty sheet's, less that of the deepest minimum that counts, which needn't lie on the path. A height is over the sheet's middle plane, as that lies about the atom. The solid metal is bcc Fe.", "empty_sheet": {"cell": "B48N48", "unstrained_lattice_constant_A": 2.499, "faces_are_alike": false, "widest_straight_channel_radius_to_the_nuclei_A": 1.58, "buckling_A": 2.12, "cell_moment_muB": {"r²SCAN+rVV10": 0.0, "HSE06+rVV10": 0.0, "rev-vdW-DF2": 0.0, "RPBE": 0.0}, "highest_filled_and_lowest_empty_level_from_the_upper_vacuum_eV": {"r²SCAN+rVV10": [-5.38, -2.06], "HSE06+rVV10": [-5.95, -1.81]}, "about": "The cell holds two opposed boundaries, 9.7 Å apart, and its sides were relaxed before the guest came. The second has the other element's like bonds, and the levels can be its."}, "free_atom_moment_muB": {"r²SCAN+rVV10": 4.0, "HSE06+rVV10": 4.0, "rev-vdW-DF2": 4.0, "RPBE": 4.0}, "outcome": "A trap lies on the path, out of which the atom has to climb about 1.5 eV in r²SCAN+rVV10, more than the barrier from above. On the way from below the atom meets a trap, out of which it has to climb about 1.9 eV in r²SCAN+rVV10, more than the barrier from that side.", "energies": {"barrier_from_above_eV": {"r²SCAN+rVV10": 0.81, "HSE06+rVV10": 1.09, "rev-vdW-DF2": 0.86, "RPBE": 0.82}, "barrier_from_below_eV": {"r²SCAN+rVV10": 0.86, "HSE06+rVV10": 1.04, "rev-vdW-DF2": 0.94, "RPBE": 1.01}, "binding_energy_eV": {"r²SCAN+rVV10": 1.62, "HSE06+rVV10": 0.76, "rev-vdW-DF2": 1.8, "RPBE": 1.47}, "top_over_the_free_atom_eV": {"r²SCAN+rVV10": 0.28, "HSE06+rVV10": 0.96, "rev-vdW-DF2": 0.47, "RPBE": 0.97}, "top_over_the_deepest_minimum_eV": {"r²SCAN+rVV10": 1.91, "HSE06+rVV10": 1.73, "rev-vdW-DF2": 2.27, "RPBE": 2.44}, "deepest_minimum_over_the_solid_metal_eV": {"r²SCAN+rVV10": 3.26}, "top_over_the_solid_metal_eV": {"r²SCAN+rVV10": 5.17}, "deepest_minimum_over_an_adatom_on_the_perfect_sheet_eV": {"r²SCAN+rVV10": -1.23, "HSE06+rVV10": -0.77, "rev-vdW-DF2": -1.5, "RPBE": -1.62}, "top_over_an_adatom_on_the_perfect_sheet_eV": {"r²SCAN+rVV10": 0.68, "HSE06+rVV10": 0.95, "rev-vdW-DF2": 0.76, "RPBE": 0.82}}, "agreement": {"barrier_from_above": "The 4 functionals span 0.28 eV (35% of r²SCAN+rVV10's value), and agree on the sign.", "binding_energy": "The 4 functionals span 1.04 eV (64% of r²SCAN+rVV10's value), and agree on the sign.", "top_over_the_free_atom": "The 4 functionals span 0.69 eV (246% of r²SCAN+rVV10's value), and agree on the sign."}, "landing_from_above": {"height_A": 2.14, "nearest_neighbours_A": {"N": [2.3, 2.31]}, "guest_hirshfeld_moment_muB": 3.88, "guest_bader_charge_e": 0.1, "largest_move_of_a_sheet_atom_A": 0.06, "cell_moment_muB": {"r²SCAN+rVV10": 4.0, "HSE06+rVV10": 4.0, "rev-vdW-DF2": 4.0, "RPBE": 4.0}, "highest_filled_and_lowest_empty_level_from_the_upper_vacuum_eV": {"r²SCAN+rVV10": [-3.81, -2.28], "HSE06+rVV10": [-4.16, -2.04]}}, "landing_from_below": {"height_A": -2.01, "nearest_neighbours_A": {"N": [2.24], "B": [2.3, 2.38]}, "guest_hirshfeld_moment_muB": 3.92, "guest_bader_charge_e": 0.24, "largest_move_of_a_sheet_atom_A": 0.18, "cell_moment_muB": {"r²SCAN+rVV10": 4.0, "HSE06+rVV10": 4.0, "rev-vdW-DF2": 4.0, "RPBE": 4.0}, "highest_filled_and_lowest_empty_level_from_the_upper_vacuum_eV": {"r²SCAN+rVV10": [-3.77, -2.27], "HSE06+rVV10": [-4.18, -1.99]}}, "deepest_minimum": {"height_A": -1.82, "nearest_neighbours_A": {"N": [1.76, 1.76]}, "guest_hirshfeld_moment_muB": 1.97, "guest_bader_charge_e": 0.85, "sheet_bonds_opened": ["N–N from 1.43 to 2.52 Å"], "largest_move_of_a_sheet_atom_A": 1.13, "cell_moment_muB": {"r²SCAN+rVV10": 2.0, "HSE06+rVV10": 4.0, "rev-vdW-DF2": 2.0, "RPBE": 2.0}, "highest_filled_and_lowest_empty_level_from_the_upper_vacuum_eV": {"r²SCAN+rVV10": [-4.36, -2.97], "HSE06+rVV10": [-5.05, -3.2]}}, "top_of_the_path": {"height_A": 1.91, "nearest_neighbours_A": {"N": [1.92]}, "guest_hirshfeld_moment_muB": 4.21, "guest_bader_charge_e": 0.45, "largest_move_of_a_sheet_atom_A": 0.72, "cell_moment_muB": {"r²SCAN+rVV10": 4.0, "HSE06+rVV10": 4.0, "rev-vdW-DF2": 4.0, "RPBE": 4.0}, "highest_filled_and_lowest_empty_level_from_the_upper_vacuum_eV": {"r²SCAN+rVV10": [-4.21, -3.14], "HSE06+rVV10": [-4.54, -2.65]}, "energy_of_bending_the_sheet_alone_eV": 1.78}, "path": {"about": "From above to below, in r²SCAN+rVV10. Energies count from the landing from above, and the images' include the smearing's entropy.", "steps": [{"minimum_eV": 0.0, "height_A": 2.14, "nearest_neighbours_A": {"N": [2.3, 2.31]}}, {"hop": "climbed", "top_eV": 0.81, "images_height_A": [2.14, 2.13, 1.91, 1.27, 0.83, 0.15, -0.31, -1.38, -1.82], "images_eV": [0.0, 0.03, 0.81, -0.21, 0.1, 0.16, -0.01, -0.91, -1.1], "images_cell_moment_muB": [4.0, 4.0, 4.0, 4.0, 2.0, 2.0, 2.0, 2.0, 2.0], "its_dips_relaxed": [{"minimum_eV": -0.22, "height_A": 1.28, "nearest_neighbours_A": {"N": [1.83, 2.02, 2.17], "B": [2.14]}}]}, {"minimum_eV": -1.1, "height_A": -1.82, "nearest_neighbours_A": {"N": [1.76, 1.76]}}, {"hop": "climbed", "top_eV": 0.39, "images_height_A": [-1.82, -1.82, -2.16, -2.27, -1.93, -2.01], "images_eV": [-1.1, -0.94, 0.39, 0.0, 0.02, -0.05], "images_cell_moment_muB": [2.0, 2.0, 4.0, 4.0, 4.0, 4.0]}, {"minimum_eV": -0.05, "height_A": -2.01, "nearest_neighbours_A": {"N": [2.24], "B": [2.3, 2.38]}}], "crosses_this_far_from_the_axis_A": 0.4}, "structures": {"about": "Cartesian positions in Å, from r²SCAN+rVV10, of the guest and of 24 of the sheet's atoms about its way.", "cell": [[13.253, 0.0, 0.0], [0.0, 19.338, 0.0], [0.0, 0.0, 14.0]], "empty": ["N -3.33 2.40 -0.68", "B -2.83 1.11 -0.91", "N -1.46 0.71 -0.86", "N 0.97 1.36 -0.62", "B -0.44 1.68 -0.63", "B -0.01 4.13 -0.19", "N -0.94 3.06 -0.43", "B -2.35 3.40 -0.40", "N 1.41 3.86 -0.24", "B 1.88 2.52 -0.53", "B -2.35 -3.40 -0.40", "N 3.30 2.40 -0.68", "N -0.94 -3.06 -0.43", "N 2.93 0.00 -1.04", "B 3.79 1.11 -0.91", "B -0.01 -4.13 -0.19", "N -1.46 -0.71 -0.86", "B -0.44 -1.68 -0.63", "N 0.97 -1.36 -0.62", "B 1.54 0.00 -0.78", "B 1.88 -2.52 -0.53", "N -3.33 -2.40 -0.68", "B -2.83 -1.11 -0.91", "N -3.70 0.00 -1.04"], "landing_from_above": ["Fe -1.55 0.03 1.36", "N -3.33 2.41 -0.72", "B -2.85 1.11 -0.92", "N -1.47 0.72 -0.83", "N 0.97 1.36 -0.63", "B -0.43 1.69 -0.57", "B 0.00 4.13 -0.17", "N -0.94 3.06 -0.42", "B -2.35 3.41 -0.41", "N 1.41 3.85 -0.23", "B 1.88 2.52 -0.53", "B -2.35 -3.41 -0.40", "N 3.30 2.40 -0.69", "N -0.94 -3.06 -0.42", "N 2.93 0.00 -1.06", "B 3.79 1.11 -0.93", "B 0.00 -4.13 -0.17", "N -1.47 -0.72 -0.83", "B -0.43 -1.69 -0.58", "N 0.97 -1.36 -0.63", "B 1.54 0.00 -0.79", "B 1.88 -2.52 -0.54", "N -3.33 -2.40 -0.70", "B -2.85 -1.11 -0.91", "N -3.70 0.00 -1.07"], "landing_from_below": ["Fe 0.38 0.97 -2.71", "N -3.32 2.40 -0.75", "B -2.83 1.11 -1.00", "N -1.44 0.71 -0.96", "N 0.97 1.37 -0.59", "B -0.45 1.70 -0.60", "B 0.00 4.13 -0.14", "N -0.94 3.06 -0.41", "B -2.35 3.41 -0.42", "N 1.41 3.85 -0.18", "B 1.89 2.53 -0.49", "B -2.35 -3.39 -0.34", "N 3.30 2.39 -0.66", "N -0.94 -3.06 -0.39", "N 2.93 0.00 -1.17", "B 3.79 1.10 -0.95", "B 0.00 -4.13 -0.17", "N -1.46 -0.72 -0.82", "B -0.44 -1.69 -0.62", "N 0.97 -1.38 -0.67", "B 1.51 -0.01 -0.96", "B 1.88 -2.53 -0.57", "N -3.33 -2.38 -0.61", "B -2.83 -1.10 -0.87", "N -3.69 0.00 -1.07"], "deepest_minimum": ["Fe -0.98 0.00 -2.98", "N -3.32 2.37 -0.69", "B -2.82 1.21 -1.35", "N -1.46 1.26 -1.85", "N 0.91 1.40 -0.88", "B -0.47 1.89 -1.03", "B 0.00 4.14 -0.09", "N -0.94 3.11 -0.40", "B -2.36 3.40 -0.34", "N 1.40 3.85 -0.23", "B 1.86 2.53 -0.61", "B -2.36 -3.40 -0.34", "N 3.29 2.39 -0.72", "N -0.94 -3.11 -0.40", "N 2.91 0.00 -1.12", "B 3.78 1.10 -0.96", "B 0.00 -4.14 -0.09", "N -1.46 -1.26 -1.85", "B -0.47 -1.89 -1.03", "N 0.91 -1.40 -0.88", "B 1.47 0.00 -1.01", "B 1.86 -2.53 -0.61", "N -3.32 -2.37 -0.69", "B -2.82 -1.21 -1.35", "N -3.63 0.00 -1.36"], "top_of_the_path": ["Fe -1.02 0.63 1.13", "N -3.34 2.44 -1.01", "B -2.82 1.12 -1.05", "N -1.44 0.84 -1.20", "N 0.95 1.38 -0.74", "B -0.45 1.80 -0.90", "B 0.00 4.21 -0.44", "N -0.93 3.17 -0.79", "B -2.36 3.47 -0.76", "N 1.40 3.89 -0.41", "B 1.87 2.54 -0.63", "B -2.35 -3.39 -0.08", "N 3.30 2.39 -0.71", "N -0.93 -3.10 -0.22", "N 2.92 -0.02 -1.02", "B 3.78 1.09 -0.89", "B 0.00 -4.18 -0.09", "N -1.43 -0.74 -0.15", "B -0.43 -1.74 -0.35", "N 0.95 -1.39 -0.61", "B 1.51 -0.01 -0.81", "B 1.87 -2.55 -0.53", "N -3.32 -2.34 -0.18", "B -2.82 -1.05 -0.36", "N -3.66 0.01 -0.77"]}, "run_times": ["relaxation with r²SCAN+rVV10 in our DFT code (2 atoms): 4 s on 8 vCPUs (AMD EPYC).", "starting structures, relaxed by the learned potential PET-MAD-S 1.6 (96 atoms): 104 s on 4 vCPUs (AMD EPYC).", "relaxation with r²SCAN+rVV10 in our DFT code (96 atoms): 42 s on 16 vCPUs (AMD EPYC).", "r²SCAN+rVV10 relaxations in our DFT code, with searches for lower electronic states, 19 runs (96 to 97 atoms): 32 to 2,320 s each on 16 vCPUs (AMD EPYC, AMD EPYC 9755, Intel Xeon).", "a search for resting places and paths, by the learned potential PET-MAD-S 1.6 (97 atoms): 1,906 s on 8 vCPUs (AMD EPYC).", "r²SCAN+rVV10 climbing elastic band in our DFT code, with a search for lower electronic states at its top, 7 runs (97 atoms): 1,262 to 5,774 s each on 16 vCPUs (AMD EPYC, Intel Xeon).", "single points in our DFT code, with searches for lower electronic states, by r²SCAN+rVV10, rev-vdW-DF2, RPBE, 6 runs (1 to 97 atoms): 68 to 399 s each on 16 vCPUs (AMD EPYC, Intel Xeon).", "HSE06+rVV10 single point in our DFT code, started from r²SCAN+rVV10's, with searches for lower electronic states, 4 runs (97 atoms): 35 to 45 s each on one H100.", "single points in our DFT code, with searches for lower electronic states, by r²SCAN+rVV10 (96 atoms): 68 s on 16 vCPUs (AMD EPYC).", "HSE06+rVV10 single point in our DFT code, started from r²SCAN+rVV10's, with searches for lower electronic states, 2 runs (1 to 96 atoms): 18 to 28 s each on one H200.", "r²SCAN+rVV10 relaxation of the solid metal in our DFT code (1 atoms): 9 s on 8 vCPUs (AMD EPYC)."]}